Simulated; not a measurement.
{"formula": "Ba2FeSbSe5", "space_group": "Pnma", "property": "band gap", "method": {"name": "HSE06, without phonons or spin–orbit coupling, but for the values that name the coupling", "program": "dft", "known_error": "In our tests on 44 magnetic insulators of 3d metals, HSE06 missed the measured gap, mostly an edge of absorption, by 0.7 eV on average, and was usually too wide."}, "notes": ["Whether the gap is direct is judged in the zone of the magnetic cell, which is twice as large as the crystal's primitive cell and folds its bands.", "HSE06 can open a false gap in a magnetic chalcogenide, pnictide or intermetallic compound of V, Cr, Fe, Co or Ni that is really a metal, or make a real gap far too wide: in one of our tests three times the measured one.", "That is with the moments along c, and is only an estimate, since a magnet's band edges may be other states in the two methods.", "The remaining notes are on the crystal's structure and ground state.", "r²SCAN+rVV10 can choose the wrong magnetic order, or give one to a crystal that really has none."], "structure": {"cell": {"a": 12.644, "b": 9.13, "c": 9.201}, "sites": [["Ba", "8d", 0.1754, 0.0078, 0.121], ["Fe", "4c", 0.4023, 0.25, 0.3317], ["Sb", "4c", 0.4726, 0.25, 0.9853], ["Se", "4c", 0.0066, 0.25, 0.9598], ["Se", "4c", 0.2208, 0.25, 0.3895], ["Se", "4c", 0.2828, 0.25, 0.8808], ["Se", "8d", 0.0582, 0.5404, 0.6828]], "relaxed_in": "r²SCAN+rVV10", "starting_structure": "a calculated one from the Materials Cloud three-dimensional crystals database, as copied in the data set Massive Atomic Diversity"}, "values": {"band_gap_eV": 1.77, "gap_type": "indirect", "least_direct_gap_eV": 1.94, "band_gap_with_spin_orbit_eV": 1.75}, "ground_state": {"method": "r²SCAN+rVV10", "program": "dft", "energy_above_hull_meV_per_atom": 0, "band_gap_eV": 1.1, "band_gap_with_spin_orbit_eV": 1.07, "magnetic_order": "antiferromagnetic"}, "notes_on_the_results": {"notes": ["The gap with spin–orbit coupling is HSE06's, less the 0.02 eV that the coupling takes from the gap in r²SCAN+rVV10 on this structure."]}, "run_times": {"this_property": ["HSE06 single point with band energies (72 atoms, 2 k-points, bands at 3 k-points, spin-polarised): 4.3 min on 32 vCPUs (AMD EPYC)."]}}